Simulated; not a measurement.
{"formula": "AgH3F6", "space_group": "P-1", "property": "band gap", "method": {"name": "HSE06, without phonons or spin–orbit coupling, but for the values that name the coupling", "program": "dft", "known_error": "In our one test on a compound with trivalent Cu, Ag or Au, the mixed-valent AgO, HSE06's gap was a few tenths of an eV narrower than the measured one, though it often overstates other metals' gaps between d levels."}, "notes": ["Coordinates of k are in the reciprocal axes of the conventional cell."], "structure": {"cell": {"a": 5.137, "b": 5.836, "c": 7.273, "alpha": 95.41, "beta": 98.79, "gamma": 98.04}, "sites": [["Ag", "1a", 0, 0, 0], ["Ag", "1e", -0.5, -0.5, 0], ["H", "2i", -0.0068, 0.5058, 0.3069], ["H", "2i", 0.2553, 1.0047, 0.6185], ["H", "2i", 0.7514, 0.7377, 0.5803], ["F", "2i", 0.2837, 0.4228, 0.7588], ["F", "2i", 0.2091, -0.0829, 0.717], ["F", "2i", 0.1525, 0.7304, 0.0541], ["F", "2i", 0.173, 0.4944, 0.3608], ["F", "2i", 0.3102, 0.1186, 0.4437], ["F", "2i", 0.3572, 0.1986, 0.0795]], "relaxed_in": "r²SCAN+rVV10", "starting_structure": "a calculated one from the Alexandria database"}, "values": {"band_gap_eV": 2.29, "gap_type": "indirect, but nearly direct", "valence_top_at": "zone-boundary point k = (0.5, −0.5, 0)", "conduction_bottom_at": "zone-boundary point k = (−0.5, 0.5, 0.5)", "least_direct_gap_eV": 2.3, "least_direct_gap_at": "zone-boundary point k = (−0.5, 0.5, 0.5)", "band_gap_with_spin_orbit_eV": 2.27}, "ground_state": {"method": "r²SCAN+rVV10", "program": "dft", "energy_above_hull_meV_per_atom": 27, "band_gap_eV": 0.88, "magnetic_order": "none"}, "notes_on_the_results": {"notes": ["The gap with spin–orbit coupling is HSE06's, less the 0.02 eV that the coupling takes from the gap in r²SCAN on this structure.", "In hindsight, the test on AgO probably shows no error of HSE06's."]}, "run_times": {"this_property": ["HSE06 single point with band energies (20 atoms, 80 k-points, bands at 5 k-points): 50 s on 16 vCPUs (Intel Xeon).", "r²SCAN single point (20 atoms, 48 k-points): 15 s on 4 vCPUs (Intel Xeon).", "r²SCAN single point (20 atoms, 200 k-points): 11 s on 16 vCPUs (Intel Xeon).", "r²SCAN single point with band energies, 2 runs (20 atoms, 112 k-points): 12 s (bands at 29 k-points) and 18 s (bands at 293 k-points) on 16 vCPUs (Intel Xeon).", "r²SCAN+SOC single point with band energies (20 atoms, 72 k-points, with a search for the band edges over many further k-points): 21 s on 16 vCPUs (Intel Xeon).", "Together these used 31 vCPU-minutes.", "Of these, the runs added for a study of the band edges with spin–orbit coupling (methods run: r²SCAN, r²SCAN+SOC) used 18 vCPU-minutes.", "A calculation may also rest on runs that weren't added for it."]}}